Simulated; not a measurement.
{"formula": "ReCl3", "space_group": "R-3m", "property": "Bader charges", "method": {"name": "r²SCAN+rVV10, with Bader's analysis of the density", "program": "our DFT code", "known_error": "In our tests on over 100 crystals, our DFT code's and VASP's mean charges of an element differed by 0.01 e in the median, and by about 0.3 e at most, in perchlorates, where our DFT code's match a calculation with all the electrons."}, "notes": ["Sites are numbered by element in the order of the structure's list, and are given only where an element's atoms differ by 0.05 e or more.", "A Bader charge is not an oxidation state: in a salt it's usually smaller, and in an alloy it also counts how the atoms share the space.", "Our own script averages the atoms' charges, and gives any maximum of the density on a bond between two like atoms of a non-metal or metalloid to those atoms.", "The values leave out spin–orbit coupling."], "caution": "The crystal's structure or ground state is in some doubt; see the notes after the results.", "values": {"mean_charges_e": {"Re": 1.33, "Cl": -0.44}, "charges_of_unlike_sites_e": {"Cl1": -0.4, "Cl2": -0.49, "Cl3": -0.44}, "mean_basin_volumes_Å3": {"Re": 13.3, "Cl": 27.5}}, "structure": {"cell": {"a": 10.215, "c": 20.3}, "sites": [["Re", "18h", 0.0787, 0.9213, 0.2742], ["Cl", "18h", 0.1059, 0.8941, 0.1657], ["Cl", "18h", 0.1059, 0.8941, 0.3887], ["Cl", "18h", 0.1569, 0.8431, 0.7235]], "relaxed_in": "r²SCAN+rVV10", "starting_structure": "a measured one from the Crystallography Open Database"}, "ground_state": {"method": "r²SCAN+rVV10", "program": "our DFT code", "energy_above_hull_meV_per_atom": 0, "magnetic_order": "none"}, "notes_on_the_results": {"notes": ["The basins leave out 6% of the cell, where the density is under 0.001 electrons per bohr³.", "The remaining notes are on the crystal's structure and ground state.", "At its size, the gap in r²SCAN+rVV10 is typically 20 to 40% too narrow, by our tests, and can be under half the real one."]}, "run_times": {"this_property": ["Our DFT code, r²SCAN+rVV10 single point with Bader charges (24 atoms, 80 k-points): 16 s on 16 vCPUs (AMD EPYC)."]}}